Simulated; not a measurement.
{"formula": "Sr2GaGeP", "space_group": "P2_1/m", "property": "Seebeck coefficient against doping and temperature", "of": {"carriers": "electrons"}, "method": {"name": "Boltzmann equation at a constant relaxation time, on r²SCAN's bands with spin–orbit coupling and without rVV10", "program": "The DFT code and BoltzTraP2 26.3.1", "known_error": "In our tests on six undoped semimetals at 300 K, it had the wrong sign in four, and missed the measured coefficients by 9 to 177 μV/K. In later tests with the DFT code on ScAs and WSi₂, whose bands overlap by over 1 eV, it had the right signs, and missed their small coefficients by up to 7 μV/K. In our tests on 18 doped crystals with gaps under 1 eV in r²SCAN, it missed 76 measured coefficients by 24 μV/K in the median, and nine in ten by under 100. Our checks add no k-points between the lines that a note describes, so a value can occasionally be off by several times what they show, above all where many bands cross near an edge, as in a supercell."}, "notes": ["The undoped values hang on the gap, and the coefficient above all on the assumption that electrons and holes have the same relaxation time.", "Each mass is that of one parabolic band with as many electrons and the same conductivity or Seebeck coefficient. Those are of the electrons alone, and count the undoped crystal's own among them.", "The values without an axis are for grains of all orientations side by side. In so low a symmetry the axes are the conductivity's principal ones, which are found anew at each doping and temperature.", "While one sign of carrier conducts, the coefficient depends on how the relaxation time changes with energy, and not on its length. The second set of values has scattering in proportion to the density of states, which in doped crystals missed measurements by more, nearly always falling short, and sometimes had the wrong sign.", "The highest power factor is sought among the dopings of 10¹⁷ to 10²¹ per cm³ that give the coefficient the carriers' own sign, and leave the Fermi level within 0.5 eV of the gap.", "Doping only moves the Fermi level in the static crystal's bands, which is crude at 10²¹ per cm³. Phonon drag and polarons are left out, and whether the crystal can be so doped or so heated isn't calculated."], "caution": "Some of these results are doubtful; see the notes after them.", "values": {"net_doping_per_cm3": [1e+18, 1e+19, 1e+20, 1e+21], "seebeck_coefficient_microvolt_per_K": {"300 K": [-44, -325, -170, -44], "600 K": [49, -23, -218, -80], "900 K": [43, 25, -132, -108]}, "seebeck_coefficient_with_scattering_by_density_of_states_microvolt_per_K": {"300 K": [255, -128, -122, -13], "600 K": [161, 161, -42, -49], "900 K": [122, 123, 92, -69]}, "seebeck_coefficient_by_axis_microvolt_per_K": {"best conducting": {"300 K": [null, -313, -176, -55], "600 K": [104, 42, -216, -96], "900 K": [83, 67, -100, -123]}, "second": {"300 K": [-344, -343, -164, -23], "600 K": [-167, -235, -222, -47], "900 K": [-120, -146, -214, -71]}, "third": {"300 K": [-131, -322, -160, -40], "600 K": [-35, -80, -216, -68], "900 K": [-46, -49, -147, -92]}}, "conductivity_over_relaxation_time_1e18_per_ohm_m_s": {"300 K": [0.21, 0.59, 5.3, 38], "600 K": [2.1, 2.0, 4.8, 34], "900 K": [5.4, 5.3, 6.0, 31]}, "conductivity_over_relaxation_time_by_axis_1e18_per_ohm_m_s": {"best conducting": {"300 K": [0.43, 0.93, 8.4, 69], "600 K": [4.8, 4.3, 8.3, 65], "900 K": [13, 12, 12, 62]}, "second": {"300 K": [0.14, 0.64, 5.8, 33], "600 K": [0.99, 1.2, 4.7, 27], "900 K": [2.3, 2.4, 4.3, 23]}, "third": {"300 K": [0.062, 0.21, 1.8, 12], "600 K": [0.56, 0.57, 1.5, 10], "900 K": [1.4, 1.4, 1.8, 9.0]}}, "undoped_seebeck_coefficient_microvolt_per_K": {"300 K": 90, "600 K": 57, "900 K": 45}, "undoped_seebeck_coefficient_with_scattering_by_density_of_states_microvolt_per_K": {"300 K": 265, "600 K": 160, "900 K": 122}, "undoped_seebeck_coefficient_by_axis_microvolt_per_K": {"best conducting": {"300 K": 173, "600 K": 109, "900 K": 85}, "second": {"300 K": -230, "600 K": -156, "900 K": -116}, "third": {"300 K": -22, "600 K": -32, "900 K": -46}}, "undoped_conductivity_over_relaxation_time_1e18_per_ohm_m_s": {"300 K": 0.23, "600 K": 2.1, "900 K": 5.4}, "undoped_conductivity_over_relaxation_time_by_axis_1e18_per_ohm_m_s": {"best conducting": {"300 K": 0.51, "600 K": 4.9, "900 K": 13}, "second": {"300 K": 0.11, "600 K": 0.97, "900 K": 2.3}, "third": {"300 K": 0.061, "600 K": 0.56, "900 K": 1.4}}, "undoped_carriers_of_each_sign_per_cm3": {"300 K": 1.2e+18, "600 K": 1.4e+19, "900 K": 4.1e+19}, "fermi_level_above_the_conduction_band_bottom_eV": {"300 K": [-0.09, -0.04, 0.03, 0.19], "600 K": [-0.13, -0.11, -0.02, 0.18], "900 K": [-0.16, -0.15, -0.07, 0.16]}, "conductivity_mass_in_electron_masses": {"300 K": [0.5, 0.5, 0.53, 0.74], "600 K": [0.6, 0.6, 0.62, 0.82], "900 K": [0.71, 0.71, 0.73, 0.9]}, "seebeck_mass_in_electron_masses": {"300 K": [1.6, 1.6, 1.6, 1.5], "600 K": [1.6, 1.6, 1.5, 1.4], "900 K": [1.5, 1.5, 1.5, 1.3]}, "highest_power_factor_over_relaxation_time_1e10_W_per_m_K2_s": {"300 K": 16, "600 K": 32, "900 K": 41}, "doping_at_that_power_factor_per_cm3": {"300 K": 1e+20, "600 K": 3e+20, "900 K": 6e+20}, "seebeck_coefficient_at_that_power_factor_microvolt_per_K": {"300 K": -148, "600 K": -153, "900 K": -144}, "gap_of_these_bands_eV": 0.14}, "structure": {"cell": {"a": 7.449, "b": 4.237, "c": 9.319, "beta": 107.41}, "sites": [["Sr", "2e", 0.1858, 0.25, 0.4024], ["Sr", "2e", 0.2316, 0.25, 0.9653], ["Ga", "2e", 0.5038, 0.25, 0.7346], ["Ge", "2e", 0.6855, 0.25, 0.301], ["P", "2e", 0.8239, 0.25, 0.8232]], "relaxed_in": "r²SCAN+rVV10", "starting_structure": "a calculated one, made by putting other elements into a structure from the Materials Project or the Crystallography Open Database and relaxing it with the learned potential PET-OMat"}, "ground_state": {"method": "r²SCAN+rVV10", "program": "dft", "energy_above_hull_meV_per_atom": 47, "magnetic_order": "none"}, "notes_on_the_results": {"notes": ["The undoped crystal's own electrons and holes change the coefficient by 10 μV/K or more up to 10¹⁹ per cm³ at 300 K, up to 10²⁰ at 600 K and up to 10²⁰ at 900 K, and the second set's often at heavier doping and lower temperature too. Those values, of which some even have their sign reversed, hang on the gap, and on giving electrons and holes the same relaxation time. r²SCAN usually makes a gap too narrow. HSE06 gives these bands a gap of 0.39 eV.", "The bands have a gap of 0.14 eV, against a gap of 0.14 eV without spin–orbit coupling. A narrow gap or an overlap can change much with the method, and these results with it.", "Within 0.3 eV of their bottom, the conduction bands have minima at a point near k = (0.33, 0.46, −0.27) (4 valleys). Here k is in the reciprocal axes of the conventional cell. Valleys with a barrier of under 15 meV between them count as one. Where two bands cross, the interpolation can make the crossing look like a valley.", "The sums count the calculated bands' states within 1.2 eV of the band edges, with BoltzTraP2's limit on the Fermi function's argument (fd._FD_XMAX) set to 60. For the second set, our script finds the mean squared velocity at each energy in bins of 0.005 meV, on up to eight randomly shifted k-meshes.", "BoltzTraP2 interpolated the bands from 1,656 k-points that symmetry leaves distinct, and misses further points near the edges by about 1 meV. The crystal's lattice planes lie up to 8.9 Å apart, so each k-point near a band edge was put on a line of 12 across the zone, at right angles to those planes. As a check, the sums were repeated with lines of half as many, and with a Fourier series that is smoother from one line to the next, and on a coarser mesh of the interpolated bands, each time with other random shifts. That changes the given tables of Seebeck coefficients and conductivities by 3% or less, with a coefficient's size taken as at least 86 μV/K and at most 500. Any that it changes by over 5%, or doesn't give, is null, as is an axis's coefficient wherever its conductivity is. So is any mass or power factor that rests on one, or itself changes by over 10%, or whose best doping isn't settled.", "The remaining notes are on the crystal's structure and ground state.", "In r²SCAN+rVV10, a gap as narrow as this crystal's is often half the real one, or less."]}, "run_times": {"this_property": ["r²SCAN single point, 2 runs (10 atoms): 9 s (36 k-points) and 24 s (144 k-points) on 4 vCPUs (AMD EPYC).", "r²SCAN single point with band energies (10 atoms, 90 k-points, bands at 118 k-points): 14 s on 16 vCPUs (AMD EPYC).", "r²SCAN single point with band energies, 2 runs (10 atoms, 90 k-points): 14 s (bands at 10 k-points) and 20 s (bands at 36 k-points) on 4 vCPUs (AMD EPYC).", "r²SCAN+SOC single point with band energies, 4 runs (10 atoms, 72 k-points): from 40 s (bands at 46 k-points) to 65 s (bands at 199 k-points) on 16 vCPUs, summing to 3.5 min.", "r²SCAN+SOC single point with band energies, 5 runs (10 atoms, 72 k-points, bands at 218 k-points): 42 s to 2.7 min each on 16 vCPUs (Intel Xeon), summing to 9.8 min.", "BoltzTraP2, band interpolation and Boltzmann transport, 4 runs (10 atoms, 8 bands): from 26 s to 78 s (both of those: 1,656 irreducible k-points) on 4 vCPUs (AMD EPYC), summing to 3.5 min.", "BoltzTraP2, band interpolation and search for valleys (10 atoms, 8 bands, 572 irreducible k-points): 16 s on 4 vCPUs (AMD EPYC).", "Together these used 4.0 vCPU-hours."]}}